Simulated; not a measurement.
{"formula": "BaBi2Se4", "space_group": "Cmcm", "property": "Seebeck coefficient against doping and temperature", "of": {"carriers": "electrons"}, "method": {"name": "Boltzmann equation at a constant relaxation time, on HSE06's bands with spin–orbit coupling, as our own script fitted them to its levels and r²SCAN's", "program": "The DFT code and BoltzTraP2 26.3.1", "known_error": "In our tests on 16 doped crystals with gaps under 1 eV in r²SCAN, it missed 66 measured coefficients by 20 μV/K in the median, and nine in ten by under 70. Our checks add no k-points between the lines that a note describes, so a value can occasionally be off by several times what they show, above all where many bands cross near an edge, as in a supercell."}, "notes": ["The undoped values hang on the gap, and the coefficient above all on the assumption that electrons and holes have the same relaxation time. At 300 K they hold only for a perfect crystal, since a real one's defects can outnumber so few carriers.", "Each mass is that of one parabolic band with as many electrons and the same conductivity or Seebeck coefficient. Those are of the electrons alone, and count the undoped crystal's own among them.", "The values without an axis are for grains of all orientations side by side.", "While one sign of carrier conducts, the coefficient depends on how the relaxation time changes with energy, and not on its length. The second set of values has scattering in proportion to the density of states, which in doped crystals missed measurements by more, nearly always falling short, and sometimes had the wrong sign.", "Doping only moves the Fermi level in the static crystal's bands, which is crude at 10²¹ per cm³. Phonon drag and polarons are left out, and whether the crystal can be so doped or so heated isn't calculated.", "The remaining notes are on the crystal's structure and ground state.", "The ground state's two gaps alone don't show whether spin–orbit coupling has inverted the bands.", "Without spin–orbit coupling, the gap in r²SCAN+rVV10 of a compound of Pb, Bi or Po can be far wider than the real one, as it is in PbTe and Bi₂Te₃.", "With spin–orbit coupling a gap in r²SCAN+rVV10 is usually too narrow, unless the bands are inverted, so it needn't be nearer the real one than the gap without."], "caution": "Some of these results are doubtful; see the notes after them.", "values": {"net_doping_per_cm3": [1e+18, 1e+19, 1e+20, 1e+21], "seebeck_coefficient_microvolt_per_K": {"300 K": [-255, -102, -35, null], "600 K": [-290, -179, -71, null], "900 K": [-166, -204, -108, null]}, "seebeck_coefficient_with_scattering_by_density_of_states_microvolt_per_K": {"300 K": [-196, -52, -2, null], "600 K": [-264, -110, -10, null], "900 K": [-202, -145, -25, null]}, "seebeck_coefficient_by_axis_microvolt_per_K": {"a": {"300 K": [-260, -106, -39, null], "600 K": [-317, -187, -80, null], "900 K": [-230, -227, -120, null]}, "b": {"300 K": [-252, -98, -32, null], "600 K": [-292, -173, -66, null], "900 K": [-167, -198, -100, null]}, "c": {"300 K": [-250, -96, -26, null], "600 K": [-236, -167, -52, null], "900 K": [-45, -156, -80, null]}}, "conductivity_over_relaxation_time_1e18_per_ohm_m_s": {"300 K": [0.17, 1.5, 9.4, null], "600 K": [0.19, 1.3, 9.1, null], "900 K": [0.72, 1.4, 8.6, null]}, "conductivity_over_relaxation_time_by_axis_1e18_per_ohm_m_s": {"a": {"300 K": [0.25, 2.2, 16, null], "600 K": [0.28, 2.1, 16, null], "900 K": [1.1, 2.2, 15, null]}, "b": {"300 K": [0.13, 1.1, 6.4, null], "600 K": [0.14, 0.97, 6.1, null], "900 K": [0.52, 0.99, 5.8, null]}, "c": {"300 K": [0.13, 1.1, 5.7, null], "600 K": [0.14, 0.94, 5.3, null], "900 K": [0.57, 0.95, 4.8, null]}}, "undoped_seebeck_coefficient_microvolt_per_K": {"300 K": -351, "600 K": -202, "900 K": -150}, "undoped_seebeck_coefficient_with_scattering_by_density_of_states_microvolt_per_K": {"300 K": -621, "600 K": -320, "900 K": -209}, "undoped_seebeck_coefficient_by_axis_microvolt_per_K": {"a": {"300 K": -442, "600 K": -281, "900 K": -223}, "b": {"300 K": -397, "600 K": -223, "900 K": -152}, "c": {"300 K": -172, "600 K": -54, "900 K": -17}}, "undoped_conductivity_over_relaxation_time_1e18_per_ohm_m_s": {"300 K": 0.00066, "600 K": 0.1, "900 K": 0.68}, "undoped_conductivity_over_relaxation_time_by_axis_1e18_per_ohm_m_s": {"a": {"300 K": 0.00089, "600 K": 0.14, "900 K": 1.0}, "b": {"300 K": 0.00049, "600 K": 0.074, "900 K": 0.48}, "c": {"300 K": 0.00059, "600 K": 0.088, "900 K": 0.55}}, "undoped_carriers_of_each_sign_per_cm3": {"300 K": 2900000000000000.0, "600 K": 5.8e+17, "900 K": 4.7e+18}, "fermi_level_above_the_conduction_band_bottom_eV": {"300 K": [0.0, 0.09, 0.33, null], "600 K": [-0.07, 0.06, 0.32, null], "900 K": [-0.05, 0.03, 0.29, null]}, "conductivity_mass_in_electron_masses": {"300 K": [0.17, 0.19, 0.3, null], "600 K": [0.2, 0.21, 0.31, null], "900 K": [0.24, 0.24, 0.33, null]}, "seebeck_mass_in_electron_masses": {"300 K": [0.15, 0.17, 0.25, null], "600 K": [0.17, 0.19, 0.26, null], "900 K": [0.2, 0.21, 0.28, null]}, "highest_power_factor_over_relaxation_time_1e10_W_per_m_K2_s": {"300 K": 1.6, "600 K": 5.6, "900 K": 11}, "doping_at_that_power_factor_per_cm3": {"300 K": 7e+18, "600 K": 3e+20, "900 K": 3e+20}, "seebeck_coefficient_at_that_power_factor_microvolt_per_K": {"300 K": -124, "600 K": -54, "900 K": -76}, "with_a_coefficient_of_at_least_100_microvolt_per_K": {"highest_power_factor_over_relaxation_time_1e10_W_per_m_K2_s": {"600 K": 4.7, "900 K": 10}, "doping_at_that_power_factor_per_cm3": {"600 K": 3e+19, "900 K": 1e+20}, "seebeck_coefficient_at_that_power_factor_microvolt_per_K": {"600 K": -111, "900 K": -101}}, "gap_of_these_bands_eV": 0.38}, "structure": {"cell": {"a": 4.261, "b": 13.914, "c": 14.407}, "sites": [["Ba", "4c", 0, 0.1114, 0.25], ["Bi", "8f", 0, 0.3655, 0.0689], ["Se", "4a", 0, 0, 0], ["Se", "4c", 0, 0.4427, 0.25], ["Se", "8f", 0, 0.2687, 0.6146]], "relaxed_in": "r²SCAN+rVV10", "starting_structure": "a calculated one from the Alexandria database"}, "ground_state": {"method": "r²SCAN+rVV10", "program": "dft", "energy_above_hull_meV_per_atom": 39, "magnetic_order": "none"}, "notes_on_the_results": {"notes": ["The bands are r²SCAN's, corrected by a fit to HSE06's own levels at 36 k-points. Near the edges the fit misses a point that is left out of it by about 6 meV, on average.", "The bands have a gap of 0.38 eV, against a gap of 0.25 eV in r²SCAN with spin–orbit coupling.", "The sums count the calculated bands' states within 1.2 eV of the band edges, with BoltzTraP2's limit on the Fermi function's argument (fd._FD_XMAX) set to 60. For the second set, our script finds the mean squared velocity at each energy in bins of 0.005 meV, on up to eight randomly shifted k-meshes.", "BoltzTraP2 interpolated the bands from 904 k-points that symmetry leaves distinct, and misses further points near the edges by about 1 meV. The crystal's lattice planes lie up to 14.4 Å apart, so each k-point near a band edge was put on a line of 16 across the zone, at right angles to those planes. As a check, the sums were repeated with lines of half as many, and with a Fourier series that is smoother from one line to the next, each time with other random shifts. That changes the given tables of Seebeck coefficients and conductivities by 1% or less, with a coefficient's size taken as at least 86 μV/K and at most 500.", "The undoped crystal's own electrons and holes change the coefficient by 10 μV/K or more up to 10¹⁸ per cm³ at 600 K and up to 10¹⁹ at 900 K, and the second set's often at heavier doping and lower temperature too. Those values hang on the gap, and on giving electrons and holes the same relaxation time.", "A null Seebeck coefficient at one doping is where the Fermi level would lie over 0.5 eV beyond the gap, which wasn't calculated.", "The highest power factor is sought among the dopings of 10¹⁷ to 10²¹ per cm³ that give the coefficient the carriers' own sign, and leave the Fermi level within 0.5 eV of the gap. At 600 and 900 K it is still rising at one of those limits. At 600 and 900 K its coefficient is under 100 μV/K in size, so the carriers' own conduction of heat would leave a poor thermoelectric.", "The remaining notes are on the crystal's structure and ground state.", "The crystal lies 39 meV per atom above another structure of this formula, one built by analogy with a form of BaBi₂S₄, in space group P-6."]}, "run_times": {"this_property": ["r²SCAN single point, 2 runs (14 atoms): 14 s (96 k-points) and 28 s (24 k-points) on 4 vCPUs (AMD EPYC).", "r²SCAN single point with band energies, 2 runs (14 atoms, 80 k-points): 25 s (bands at 11 k-points) and 83 s (bands at 84 k-points) on 4 vCPUs (Intel Xeon).", "r²SCAN+SOC single point with band energies, 7 runs (14 atoms, 48 k-points): from 28 s (bands at 6 k-points) to 69 s (bands at 58 k-points) on 16 vCPUs (Intel Xeon), summing to 5.8 min.", "Gaussian-process model of a hybrid's correction to the bands, 3 runs: 1 s each on 4 vCPUs (AMD EPYC), summing to 3 s.", "HSE06+SOC single point with band energies, 5 runs (14 atoms, 12 k-points, bands at 6 k-points, light settings): 1.8 to 2.7 min each on 32 vCPUs (Intel Xeon), summing to 11 min.", "r²SCAN+SOC single point with band energies, 10 runs (14 atoms, 48 k-points, bands at 71 k-points): 77 s to 3.5 min each on 16 vCPUs (Intel Xeon), summing to 26 min.", "BoltzTraP2, band interpolation and Boltzmann transport, 3 runs (14 atoms, 11 bands): from 31 s (526 irreducible k-points) to 39 s (904 irreducible k-points) on 4 vCPUs (AMD EPYC), summing to 1.7 min.", "Together these used 15 vCPU-hours."]}}